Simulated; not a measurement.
{"formula": "HgCd3Se4", "space_group": "Pmn2_1", "property": "point defect", "of": {"defect": "Hg vacancy"}, "method": {"name": "HSE06 supercell at one k-point, with the atoms held where r²SCAN+rVV10 left them after a search in PBEsol, and corrected for its size", "program": "VASP 6.6.1, with our DFT code for the band gap and the permittivities, and pydefect 0.10.1 for the correction", "known_error": "This sort of defect wasn't checked systematically, but donors' levels deeper than 0.1 eV were 0.3 eV from measured ones on average, and anion vacancies' 0.5 eV; it binds localised holes less deeply than our study in r²SCAN, by up to 2 eV in the widest gaps."}, "notes": ["Charges from +4 to −2 were calculated, in a supercell of 48 atoms whose images lie 10.3 Å apart. There, at one mean-value k-point, away from Γ, VASP relaxed 39 defect structures with PBEsol, and then, with r²SCAN+rVV10, the best at each charge that the defect held. A relaxation stops, often at its first step in the second functional, once it is predicted to gain under 4 meV more in the first or 8 meV in the second, and that gain is counted. One that runs out of steps may have up to 50 meV left. The size correction (after Kumagai and Oba) uses a static permittivity of 11.6 to 12.4 by axis.", "The remaining notes are on the crystal's structure and ground state.", "Without spin–orbit coupling, a narrow gap in r²SCAN+rVV10 of a compound of Sb, Te, Hg or Tl can be too wide as well as too narrow.", "With spin–orbit coupling a gap in r²SCAN+rVV10 is usually too narrow, so it needn't be nearer the real one than the gap without."], "caution": "Some of these results are doubtful; see the notes after them.", "values": {"host_band_gap_eV": 1.14, "stable_charges": null, "transition_levels": [{"charges": "+2/0", "above_valence_band_eV": 0.43, "below_conduction_band_eV": 0.7}, {"charges": "0/-2", "above_valence_band_eV": null, "below_conduction_band_eV": null}]}, "structure": {"cell": {"a": 8.643, "b": 7.488, "c": 7.061}, "sites": [["Hg", "2a", 0, 0.1661, 0], ["Cd", "2a", 0, 0.8335, 0.5008], ["Cd", "4b", 0.25, 0.6665, 0.0006], ["Se", "2a", 0, 0.1665, 0.6222], ["Se", "2a", 0, 0.8311, 0.1261], ["Se", "4b", 0.2485, 0.6658, 0.626]], "relaxed_in": "r²SCAN+rVV10", "starting_structure": "a calculated one from the Alexandria database"}, "ground_state": {"method": "r²SCAN+rVV10", "program": "our DFT code", "energy_above_hull_meV_per_atom": 11, "magnetic_order": "none"}, "notes_on_the_results": {"notes": ["VASP then ran HSE06 on five of the defect's structures and on the perfect cell, with the atoms held. Those are the states that were stable in r²SCAN or might become so. The valence-band top is the perfect cell's highest level, moved by r²SCAN's step from its k-point to the true top, and the gap of 1.1 eV is HSE06's by our DFT code. These values leave out spin–orbit coupling, which narrows the ground state's gap by 0.11 eV.", "A hybrid can put a charge's structures and spins in another order than r²SCAN+rVV10 does, and tends to favour bonds between anions. So any other one that r²SCAN+rVV10 had relaxed was to be repeated too, if by r²SCAN+rVV10's differences of energy it would come within 0.2 eV of being stable in HSE06, within 0.5 eV at a charge that HSE06 hadn't yet run, or within 0.8 eV where it has more such bonds than r²SCAN+rVV10's choice. That added three runs, at a charge of +2, +1 and 0, but none of them changes the stable states. Two further states at a charge of +3 and +1 were left out, since r²SCAN+rVV10 holds their carriers only loosely. One of them may be stable all the same.", "The level (+2/0) lies 0.43 eV above the valence-band top and 0.70 eV below the conduction-band bottom. It takes more than one electron at once, but a charge between may be stable, so a negative U isn't shown.", "At a charge of −2, its 4 nearest Se (at first 2.66 Å away) move about 0.25 Å inwards. At a charge of 0, one Se atom nearby moves 1.0 Å towards the site, and then has 1 Se at 2.41 Å and 2 Cd at 2.70 Å, while one other Se atom moves 1.0 Å towards the site. At a charge of +2, one Se atom nearby moves 3.2 Å, into the empty site, and then has 3 Se at 2.55 to 2.60 Å.", "With self-interaction taken out, the study in r²SCAN traps a hole 0.65 eV from the valence-band top, at a charge of −1. Methods can differ by half an eV or more on such a carrier, even on one structure.", "At a charge of 0 at least one starting structure didn't settle, or rearranged the whole cell, and is left out. At a charge of 0 or above, the vacancy's holes can bond the anions around it in many ways. So further starting structures brought those anions together, or moved one towards the empty site. The most promising new structures, if any, were also relaxed in r²SCAN+rVV10, and count where it finds them clearly lower. A still lower one isn't ruled out.", "At a charge of +2 it has in effect become Se on Hg's site beside a vacancy of Se. No barrier to that change was calculated, so a plain vacancy may persist, with other levels. Only the nearest neighbours are listed, so longer bonds may be left out.", "Another form of this crystal is 1 meV per atom lower, so this one may be unstable to a distortion that this supercell can't hold.", "Separate calculations, on this crystal or similar ones, suggest that, at a charge of +4, +2 or 0, the vacancy may have a lower structure than this search found. So the values that this is estimated to change most aren't given, and others may be off by some tenths of an eV. The other values and notes are for the structures that were found, which may persist behind a barrier that wasn't calculated.", "The remaining notes are on the crystal's structure and ground state.", "The ground state's band edges weren't searched for again with spin–orbit coupling, so its gap with that may be too wide."]}, "run_times": {"this_property": ["Our DFT code, r²SCAN single point, 2 runs (16 atoms): 14 s (24 k-points) and 29 s (96 k-points) on 4 vCPUs (AMD EPYC).", "Our DFT code, r²SCAN single point with band energies (16 atoms, 54 k-points, bands at 90 k-points): 44 s on 16 vCPUs (AMD EPYC).", "Our DFT code, r²SCAN single point with band energies (16 atoms, 54 k-points, bands at 4 k-points): 20 s on 4 vCPUs (AMD EPYC).", "Our DFT code, HSE06 single point (16 atoms, 36 k-points): 2.6 min on 32 vCPUs (AMD EPYC).", "Our DFT code, r²SCAN single point with band energies (16 atoms, 54 k-points, bands at 4 k-points): 40 s on 4 vCPUs (AMD EPYC).", "Our DFT code, r²SCAN DFPT Γ-point phonons, permittivity and Born charges with their ground state (16 atoms, 96 k-points, further k-points of its own for the field's response): 5.3 min on 16 vCPUs (AMD EPYC).", "pydefect, finite-size charge corrections, 50 runs: 2 to 4 s each on 4 vCPUs, summing to 2.0 min.", "Its runs, timed or not, include those on the perfect crystal, and the semilocal search for the defect's structures."]}}